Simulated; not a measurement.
{"material": "A monolayer of CuLaP₂Se₆, of CuInP₂S₆'s type, with 180° walls", "method": "Plane-wave PAW DFT in VASP, with static nuclei and no spin or spin–orbit coupling, for a free-standing layer. The layer's type of structure is assumed, and it may never have been made in that form. Stripes of the two polarities, with two uncharged walls along the first lattice vector, are relaxed in PBEsol and LDA, each on its own uniform layer's lattice, at 600 eV and 5×2 k-points in the wider cell. The starts aren't shaken, so a wall may be at a minimum or at the top of its barrier to motion, and no reconstruction was searched for. The FFT grids are set by hand, so that compared runs share them, and VASP warns wherever one is under its accurate size.", "definitions": "The cell is hexagonal, with 10 atoms. The polar shift is the height of the mobile ion (Cu or Ag) over the middle of the chalcogens' two planes. A wall's energy is half the stripes' over the uniform layer's in the same cell, per length, and is negative if stripes are preferred. The stripes' stray fields and the layer's bending add to it, so it goes on changing with their width. It's a lone wall's only where the stripes reach nearly the whole uniform shift. Its width is twice the uniform shift over the steepest gradient between rows, and so can't be much under their spacing.", "known_errors": ["These walls weren't checked against measurements. Their energy follows the depth of the polar well, which differs widely between the methods."], "doubts": ["Some of these results are doubtful; see the notes after them."], "walls that start between two rows of mobile ions, in a period of 2 cells": {"they_relax_to_another_form": {"change": "The layer buckles, and mobile ions leave their usual sites or the other metal gains a seventh neighbour.", "its_energy_over_the_uniform_layer's_meV_per_cell": {"PBEsol": -259.0, "LDA": -292.4}}}, "walls that start between two rows of mobile ions, in a period of 4 cells": {"they_relax_to_another_form": {"change": "The layer buckles, and mobile ions leave their usual sites or the other metal gains a seventh neighbour.", "its_energy_over_the_uniform_layer's_meV_per_cell": {"PBEsol": -246.6, "LDA": -283.8}}}, "notes_on_the_results": {"doubts": ["In PBEsol and LDA the wider stripes relax to another form, so no wall is given for those.", "No result for r²SCAN+rVV10: A run crashed, or ran out of time or memory."]}, "run_times": ["r²SCAN+rVV10 relaxation in VASP, 3 runs (10 atoms): 467 to 3,271 s each on 16 vCPUs (AMD EPYC, Intel Xeon).", "r²SCAN+rVV10 relaxation in VASP, 9 runs (10 to 40 atoms): 582 to 20,866 s each on 32 vCPUs (AMD EPYC, Intel Xeon).", "relaxation in VASP, with no result as it passed its time limit: 28,804 s on 32 vCPUs (AMD EPYC).", "relaxation in VASP, with no result as it passed its time limit: 28,804 s on 60 vCPUs (Intel Xeon).", "PBEsol relaxation in VASP (10 atoms): 1,582 s on 8 vCPUs (Intel Xeon).", "PBEsol relaxation in VASP (10 atoms): 1,055 s on 16 vCPUs (AMD EPYC).", "PBEsol relaxation in VASP, 11 runs (20 to 40 atoms): 162 to 9,838 s each on 32 vCPUs (AMD EPYC).", "LDA relaxation in VASP (10 atoms): 1,250 s on 8 vCPUs (AMD EPYC).", "LDA relaxation in VASP (10 atoms): 858 s on 16 vCPUs (Intel Xeon).", "LDA relaxation in VASP, 11 runs (20 to 40 atoms): 201 to 11,450 s each on 32 vCPUs (AMD EPYC)."]}